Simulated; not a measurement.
{"formula": "LiCeClF4", "space_group": "C2/m", "property": "orbital make-up of the electronic states", "method": {"name": "r²SCAN, with Löwdin's projections of the states", "program": "our DFT code", "known_error": "In our tests on 61 crystals, our DFT code and VASP agreed within 0.05 eV on a centre and 1 point on a share nine times in ten, but another choice of orbitals often changes a share by 10 to 60% of itself, and typically moves a centre by 0.1 eV, or by 0.3 for an early metal's d and 0.7 for a metal's p."}, "notes": ["Our DFT code projects the states on free atoms' orbitals, made orthogonal by Löwdin's method, and our own script averages over energy, so counts and shares are approximate.", "A shell's centre is the mean energy of the middle 80% of its filled states, over all its element's atoms, and its marks are the means around their 10% and 90% points. Its count includes its share of the bonds, so a formally empty shell has one too.", "What a shell has below the lowest energy that is counted, as in the 2s bands of N, O and F, is left out, so its count can be short.", "Energies are from the valence-band top, and states are counted down to −12 eV. A shell may have gaps between its marks, so its centre is a mean and needn't be a level. Weight in a distant band can pull a mark far out, and the centre too.", "The shares of the highest filled and the lowest empty state are means over any states that are degenerate with them. Those within 0.3 eV can differ, since a flatter band nearby can outweigh that state.", "The rest of the states lies in shells that aren't named, such as most elements' outer s, or in no orbital, as between the atoms. Most metals' empty p shells aren't projected on, so their neighbours' counts and shares take in part of that weight.", "The d shell of Ce is wide enough to take in part of the neighbours' states, so its weight in the filled states can be too high.", "These states are calculated without spin–orbit coupling, which would split Ce 4f.", "The remaining notes are on the crystal's structure and ground state.", "The gap of a halide in r²SCAN is typically 25 to 35% too narrow, by our tests."], "values": {"filled_shells": {"Ce 5d": {"electrons_per_atom": 1.2, "centre_eV": -3.59, "lower_mark_eV": -4.5, "upper_mark_eV": -1.5}, "Ce 4f": {"electrons_per_atom": 0.8, "centre_eV": -2.36, "lower_mark_eV": -3.8, "upper_mark_eV": -0.5}, "Cl 3p": {"electrons_per_atom": 5.3, "centre_eV": -0.87, "lower_mark_eV": -2.1, "upper_mark_eV": -0.3}, "F 2p": {"electrons_per_atom": 5.5, "centre_eV": -3.08, "lower_mark_eV": -4.2, "upper_mark_eV": -2.2}}, "shares_within_0.3_eV_of_the_valence_band_top_percent": {"Cl 3p": 86, "Ce 4f": 8, "Ce 5d": 2, "F 2p": 2, "the rest": 1}, "shares_within_0.3_eV_of_the_conduction_band_bottom_percent": {"Ce 4f": 95, "F 2p": 3, "Cl 3p": 1}, "shares_of_the_highest_filled_state_percent": {"Cl 3p": 85, "Ce 4f": 9, "Ce 5d": 2, "F 2p": 2, "the rest": 1}, "shares_of_the_lowest_empty_state_percent": {"Ce 4f": 99, "F 2p": 1}}, "structure": {"cell": {"a": 10.286, "b": 7.105, "c": 6.9, "beta": 107.43}, "sites": [["Li", "4i", 0.1345, 0, 0.2829], ["Ce", "4i", 0.2664, 0, 0.8795], ["Cl", "4i", 0.4887, 0, 0.2288], ["F", "4i", 0.052, 0, 0.8031], ["F", "4i", 0.2115, 0, 0.558], ["F", "8j", 0.2041, 0.1875, 0.1413]], "relaxed_in": "r²SCAN", "starting_structure": "a calculated one from the Alexandria database"}, "ground_state": {"method": "r²SCAN", "program": "our DFT code", "energy_above_hull_meV_per_atom": 6, "magnetic_order": "none"}, "run_times": {"this_property": ["Our DFT code, r²SCAN single point with density of states (14 atoms, 100 k-points, 900-point k-mesh for the density of states): 39 s on 16 vCPUs (Intel Xeon)."]}}